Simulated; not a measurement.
{"formula": "Rb3CaPb2F9", "space_group": "P-3m1", "property": "effective masses", "method": {"name": "r²SCAN without spin–orbit coupling or phonons, as the bare bands' conductivity masses, averaged over each edge's carriers at 300 K", "program": "The DFT code and BoltzTraP2 26.3.1", "known_error": "Without spin–orbit coupling, masses in compounds of Tl, Pb, Bi, Po or At can be far off, and in our tests on two lead chalcogenides were about four times the measured ones or more."}, "notes": ["A carrier's mass is the harmonic mean over directions.", "The distance to the next band is the least at one k-point, among the states within 0.1 eV of the edge.", "Spin–orbit coupling on its heavy atoms can change the masses markedly.", "The remaining notes are on the crystal's structure and ground state.", "Without spin–orbit coupling, the gap in r²SCAN of a halide of Tl or Pb is typically about 10% too narrow.", "With spin–orbit coupling a gap in r²SCAN is usually too narrow, so it needn't be nearer the real one than the gap without."], "values": {"electron_mass_mₑ": 1.4, "electron_masses_by_direction_mₑ": {"in the ab plane": 1.4, "along c": 1.4}, "electron_density_of_states_mass_mₑ": 3.1, "effective_density_of_conduction_states_at_300_K_per_cm3": 1.4e+20, "conduction_bottom_at": "Γ", "distance_to_the_next_conduction_band_eV": 0.08, "hole_mass_mₑ": 1.1, "hole_masses_by_direction_mₑ": {"in the ab plane": 1.0, "along c": 1.2}, "hole_density_of_states_mass_mₑ": 1.0, "effective_density_of_valence_states_at_300_K_per_cm3": 2.6e+19, "valence_top_at": "Γ", "distance_to_the_next_valence_band_eV": 1.97}, "structure": {"cell": {"a": 6.623, "c": 8.091}, "sites": [["Rb", "1a", 0, 0, 0], ["Rb", "2d", "1/3", "2/3", 0.3302], ["Ca", "1b", 0, 0, 0.5], ["Pb", "2d", "1/3", "2/3", 0.8217], ["F", "3e", 0.5, 0, 0], ["F", "6i", 0.158, 0.842, 0.6589]], "relaxed_in": "r²SCAN", "starting_structure": "a calculated one from the Alexandria database"}, "ground_state": {"method": "r²SCAN", "program": "dft", "energy_above_hull_meV_per_atom": 48, "magnetic_order": "none"}, "run_times": {"this_property": ["r²SCAN single point with band energies (15 atoms, 36 k-points, bands at 31 k-points): 15 s on 4 vCPUs (Intel Xeon).", "r²SCAN single point with band energies, 4 runs (15 atoms, 36 k-points): from 15 s (bands at 191 k-points) to 24 s (bands at 320 k-points) on 16 vCPUs (Intel Xeon), summing to 70 s.", "BoltzTraP2, band interpolation and Boltzmann transport (15 atoms, 4 bands, 444 irreducible k-points): 4 s on 4 vCPUs (AMD EPYC).", "Together these used 20 vCPU-minutes."]}}